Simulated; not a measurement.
{"formula": "YScNi2B2C2", "space_group": "P4mm", "property": "relaxed structure and formation energy", "method": {"name": "r²SCAN", "program": "dft", "known_error": "On alloys and other crystals with few anions or none in our tests, it missed measured formation enthalpies by 0.05 eV per atom and volumes by 1.5% on average. Its competing phases and elements may have used any of our builds. Put on one zero, their energies agreed within 0.13 meV per atom in nine of ten, but about one magnetic run in fifty ended in another state."}, "notes": ["A learned potential took the relaxation's first steps, and DFT finished it. No distortion of lower symmetry was looked for, except any that an order of spins or orbitals brings, so the crystal may be unstable against one.", "The hull is built from a list of measured and predicted phases of these elements, in the same method. Most of those were relaxed by a learned potential and then loosely by DFT, which in a few left the potential's cell as it was.", "In our tests the cohesive energies of 22 transition metals missed by 0.4 eV per atom on average, and a compound carries its elements' errors in proportion.", "The states at the Fermi level are averaged over about 0.1 eV.", "A label such as B1 counts that element's sites, in the structure's order.", "Our list of phases has no other structure of this formula, so none was compared."], "values": {"formation_energy_eV_per_atom": -0.594, "energy_above_hull_meV_per_atom": 26, "cohesive_energy_eV_per_atom": 6.23, "band_gap_eV": 0.0, "states_at_fermi_level_per_eV_per_atom": 0.17, "unenhanced_sommerfeld_coefficient_mJ_per_K2_per_mol_of_atoms": 0.4, "density_g_per_cm3": 5.42, "volume_Å3_per_atom": 11.37, "magnetic_order": "none", "dimensions_of_bonding": 3, "is_polar": true, "nearest_neighbours_Å": {"B–C": 1.48, "Ni–B": 2.05, "Sc–C": 2.27, "Y–C": 2.38}, "neighbours": {"Y": "5 C (1 at 2.38 and 4 at 2.47 Å), 4 B at 2.83 Å, 4 Ni at 3.09 Å, 4 Sc at 3.42 Å and 4 Y at 3.48 Å [1 more B at 3.63 Å]", "Sc": "5 C (1 at 2.27 and 4 at 2.46 Å), 4 B at 2.88 Å, 4 Ni at 3.10 Å, 4 Y at 3.42 Å and 4 Sc at 3.48 Å", "Ni": "4 B (2 at 2.05 and 2 at 2.09 Å), 4 Ni at 2.46 Å, 2 Y at 3.09 Å and 2 Sc at 3.10 Å [NiB₄ tetrahedron, angles 107 to 116°]", "B1 and B2": "1 C at 1.48 to 1.50 Å and 4 Ni at 2.05 to 2.09 Å", "C1": "1 B at 1.48 Å, 1 Y at 2.38 Å and 4 Sc at 2.46 Å", "C2": "1 B at 1.50 Å, 1 Sc at 2.27 Å and 4 Y at 2.47 Å"}, "lowest_mixture_of_other_formulas": [{"formula": "ScNiBC", "space_group": "P4/nmm", "share_of_atoms": 0.5, "formation_energy_eV_per_atom": -0.635, "structure_is_from": "Alexandria"}, {"formula": "YNiBC", "space_group": "P4/nmm", "share_of_atoms": 0.5, "formation_energy_eV_per_atom": -0.605, "structure_is_from": "the Materials Project"}], "energy_above_that_mixture_meV_per_atom": 26}, "structure": {"cell": {"a": 3.484, "c": 7.492}, "sites": [["Y", "1a", 0, 0, 0], ["Sc", "1b", 0.5, 0.5, 0.317], ["Ni", "2c", 0.5, 0, 0.6598], ["B", "1a", 0, 0, 0.515], ["B", "1b", 0.5, 0.5, 0.8139], ["C", "1a", 0, 0, 0.3174], ["C", "1b", 0.5, 0.5, 0.0139]], "relaxed_in": "r²SCAN", "before_relaxation": {"source": "a calculated one from the Open Quantum Materials Database", "space_group": "P4mm", "cell": {"a": 3.506, "c": 7.494}, "sites": [["Y", "1a", 0, 0, 0], ["Sc", "1b", 0.5, 0.5, 0.3175], ["Ni", "2c", 0.5, 0, 0.6596], ["B", "1a", 0, 0, 0.5148], ["B", "1b", 0.5, 0.5, 0.8142], ["C", "1a", 0, 0, 0.3172], ["C", "1b", 0.5, 0.5, 0.0148]]}}, "notes_on_the_results": {"notes": ["Through its 5 C, Y shares edges with 4 Y and 4 Sc, and corners with 4 Y (Y–C–Y 175°). Through its 5 C, Sc shares edges with 4 Y and 4 Sc, and corners with 4 Sc (Sc–C–Sc 180°). That count leaves out Ni and B.", "The formation energy is relative to hcp Y (ferromagnetic in r²SCAN, unlike the real metal; the moments lower that metal by about 40 meV per Y atom), hcp Sc (ferromagnetic in r²SCAN, unlike the real metal; the moments lower that metal by about 40 meV per Sc atom), ferromagnetic fcc Ni, α-rhombohedral B and graphite.", "No lower state came from starting with parallel spins.", "Its electrons could fill whole bands, but these overlap the next by at least 1.09 eV."]}, "run_times": {"relaxation_and_ground_state": ["The learned potential PET-OMat, first guess at the structure, which DFT may not use (8 atoms): 15 s on 4 vCPUs (Intel Xeon).", "r²SCAN single point, 5 runs (8 atoms): from 9 s (384 k-points, light settings) to 16 s (968 k-points) on 4 vCPUs (AMD EPYC), summing to 68 s.", "r²SCAN relaxation (8 atoms, 432 k-points, 6 steps): 21 s on 4 vCPUs (AMD EPYC).", "r²SCAN single point with band energies (8 atoms, 486 k-points, bands at 234 k-points): 28 s on 4 vCPUs (AMD EPYC).", "Together these used 8.8 vCPU-minutes."]}}